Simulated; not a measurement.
{"formula": "Sr2Pt4AgSi3", "space_group": "P-4m2", "property": "Bader charges", "method": {"name": "r²SCAN, with Bader's analysis of the density", "program": "our DFT code", "known_error": "In our tests on over 100 crystals, our DFT code's and VASP's mean charges of an element differed by 0.01 e in the median, and by about 0.3 e at most, in perchlorates, where our DFT code's match a calculation with all the electrons."}, "notes": ["Sites are numbered by element in the order of the structure's list, and are given only where an element's atoms differ by 0.05 e or more.", "A Bader charge is not an oxidation state: in a salt it's usually smaller, and in an alloy it also counts how the atoms share the space.", "Our own script averages the atoms' charges, and gives any maximum of the density on a bond between two like atoms of a non-metal or metalloid to those atoms.", "Electrons between the atoms, as in an electride, count as an atom's unless the density has a maximum there.", "The values leave out spin–orbit coupling."], "values": {"mean_charges_e": {"Sr": 1.44, "Pt": -1.3, "Ag": -0.03, "Si": 0.78}, "charges_of_unlike_sites_e": {"Pt1": -1.24, "Pt2": -1.25, "Pt3": -1.35, "Si1": 0.23, "Si2": 1.06}, "mean_basin_volumes_Å3": {"Sr": 17.0, "Pt": 24.6, "Ag": 17.8, "Si": 13.6}}, "structure": {"cell": {"a": 4.378, "c": 9.973}, "sites": [["Sr", "2g", 0, 0.5, 0.2531], ["Pt", "1a", 0, 0, 0], ["Pt", "1b", 0.5, 0.5, 0], ["Pt", "2g", 0, 0.5, 0.6473], ["Ag", "1c", 0.5, 0.5, 0.5], ["Si", "1d", 0, 0, 0.5], ["Si", "2g", 0, 0.5, 0.8833]], "relaxed_in": "r²SCAN", "starting_structure": "a calculated one from the Alexandria database"}, "ground_state": {"method": "r²SCAN", "program": "our DFT code", "energy_above_hull_meV_per_atom": 87, "magnetic_order": "none"}, "run_times": {"this_property": ["Our DFT code, r²SCAN single point with Bader charges (10 atoms, 486 k-points): 57 s on 4 vCPUs (AMD EPYC)."]}}